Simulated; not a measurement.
{"formula": "Sr2MgWO6", "space_group": "Fm-3m", "property": "spin–orbit splittings at the band edges", "method": {"name": "r²SCAN with spin–orbit coupling", "program": "dft", "known_error": "In our tests on 11 semiconductors with no atom heavier than tellurium, r²SCAN's split-off energies were typically 5% under the measured ones (in Carrier and Wei, arXiv:cond-mat/0403409), while its gaps are usually too narrow, and its spin splittings have had only one test against measurement (Sakano et al., arXiv:1205.3005)."}, "notes": ["The bands, and so the gap, were made self-consistent with spin–orbit coupling, with no atom moved.", "The crystal has an inversion, which with time reversal keeps every level twofold, so no band's spins are split.", "The remaining notes are on the crystal's structure and ground state.", "A real form can lie above another if it is made at high pressure or temperature. DFT can also misrank two forms, as r²SCAN puts rutile above anatase, and hcp Co above bcc.", "In a wide-gap oxide of Ti, V, Nb, Ta, Mo or W, the gap in r²SCAN is typically 0 to 15% below the measured edge of absorption, by our tests."], "caution": "Some of these results are doubtful; see the notes after them.", "values": {"r²SCAN_gap_without_the_coupling_eV": 3.31, "r²SCAN_gap_with_the_coupling_eV": 3.29, "valence_top_at": "Γ", "conduction_bottom_at": "X", "valence_spin_splitting_meV": 0, "valence_spin_splitting_coefficient_α_eV_Å": 0, "conduction_spin_splitting_meV": 0, "conduction_spin_splitting_coefficient_α_eV_Å": 0}, "measured": ["Measured on Sr2MgWO6 (I4/m): optical gap 3.6 eV (at room temperature, from the onset of optical absorption).", "Measured on Sr2MgWO6 (phase not stated): optical gap 3.6 eV (absorption onset, approximate)."], "structure": {"cell": {"a": 7.911}, "sites": [["Sr", "8c", 0.25, 0.25, 0.25], ["Mg", "4a", 0, 0, 0], ["W", "4b", 0.5, 0.5, 0.5], ["O", "24e", 0.2581, 0, 0]], "relaxed_in": "r²SCAN", "starting_structure": "a calculated one from the Materials Project"}, "ground_state": {"method": "r²SCAN", "program": "dft", "energy_above_hull_meV_per_atom": 6, "magnetic_order": "none"}, "notes_on_the_results": {"notes": ["Without the coupling, the valence edge at Γ is a threefold level. With it, the second pair of levels there lies under 1 meV lower than the first, and the third 18 meV lower. The closest fit to one threefold level has a split-off energy of 18 meV. That doesn't count as a value, since without the coupling another level lies 520 meV lower, and the coupling here may be strong enough to mingle the two.", "Without the coupling, the conduction edge isn't a threefold level that lies clear of the other bands, so it gets no split-off energy.", "The remaining notes are on the crystal's structure and ground state.", "The crystal lies 6 meV per atom above another structure of this formula, one from the Materials Project in space group I4/m."]}, "run_times": {"this_property": ["r²SCAN+SOC single point with band energies (10 atoms, 4×4×4 k-mesh, with a search for the band edges over many further k-points): 5 s on 16 vCPUs (AMD EPYC)."]}}